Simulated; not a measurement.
{"material": "amorphous Sc₀.₉B₀.₁O₁.₅ on 4H-SiC", "family": "amorphous insulators on GaN and silicon carbide", "design": {"channel": "4H-SiC", "host": "Sc", "guest": "B", "share": 0.1, "nitrogen": 0}, "what": "one cell of amorphous Sc₀.₉B₀.₁O₁.₅", "formula": "Sc38B4O63", "method": "Quenched from the melt with the learned potential PET-MAD, which also gave the vibrations, and relaxed with its cell in r²SCAN (our DFT code). The gap with vibrations is from one snapshot, so its difference from the gap at rest is noisy. A gap is at Γ. It passes over one filled level for every 20 anions, and up to as many empty ones that are spread over fewer than ten atoms. Our DFT code is version 0.2.0, and VASP is version 6.6.1, in our patched build r10. PET-MAD gives forces in two ways, as the gradient of its energy and by a quicker direct prediction, which needn't agree with it. This cell was quenched with the gradient, and the glasses in the method's own check against measurements with the direct forces. The optical permittivity is from r²SCAN in VASP.", "check_against_measurements": {"summary": "Barriers for holes were compared with 18 photoemission values from three groups, mostly of simple oxides on GaN. A change of insulator within one group's values was 0.63 eV off, against 1.03 eV for predicting no change, but among the metal oxides alone it was hardly better than predicting no change. Barriers for electrons failed the same check (1.6 eV off, no better than no change), and oxynitrides, the interface's own dipole and the other properties are unchecked.", "properties": {"barrier for holes": {"bar": "missed, with an error in a change of 0.63 eV, where 0.5 was allowed and predicting no change gives 1.03", "least_change_taken_as_resolved": "0.65 eV"}}, "failed": {"barrier for electrons": "an error in a change of 1.63 eV, against a bar of 0.50 and 1.60 for predicting no change"}}, "known_limit": "Against 12 measured cases on GaN and SiC, ten of this method's conduction edges were within about 0.8 eV, as often high as low. MgO's was about 3 eV too low, and that of an oxide of Al and Ti 1.5 eV too high. So a change in the barrier for electrons between insulators was no better than predicting none.", "caveats": ["By our own rule, a cell is partly crystallised if its cations' strongest Bragg peak is over half a perfect crystal's. Glassy ones have 0.15 to 0.4 of it, and some lie between.", "The hybrid's gaps of these glasses can miss those of real films by about 2 eV either way. Silica's is 9.9 eV against a measured 8.9 (Afanas'ev and Stesmans, 2000), and MgO's barriers on GaN are 2.3 eV for holes and 0.1 for electrons, against a measured 1.2 and 2.8 (Supardan and colleagues, 2019)."], "quench_ps": 14.1, "partly_crystallised": false, "density_g_cm3": 3.517, "optical_permittivity_zz": 4.048, "gap_ev": {"r2scan": 4.373, "hse06": 5.612, "dielectric_dependent_pbe0": 6.346, "dielectric_dependent_pbe0_with_vibrations": 6.065}, "cations": {"B": {"anions_around": 3.0, "median_bond_angstrom": 1.377}, "Sc": {"anions_around": 5.816, "median_bond_angstrom": 2.114}}, "largest_force_left_ev_angstrom": 0.052, "structure_from_learned_potential": {"lattice_angstrom": [[10.942, 0.0, 0.0], [0.0, 10.942, 0.0], [0.0, 0.0, 10.942]], "sites_fractional": [["O", 0.8427, 0.8707, 0.5488], ["O", 0.0958, 0.6698, 0.503], ["O", 0.3078, 0.579, 0.713], ["O", 0.423, 0.3352, 0.9723], ["O", 0.5081, 0.5446, 0.8752], ["O", 0.7496, 0.9696, 0.8527], ["Sc", 0.6135, 0.3161, 0.6057], ["Sc", 0.5851, 0.504, 0.1457], ["Sc", 0.4181, 0.8543, 0.404], ["O", 0.1771, 0.4139, 0.9659], ["Sc", 0.7089, 0.1491, 0.2884], ["O", 0.8404, 0.1025, 0.1339], ["O", 0.5174, 0.014, 0.4326], ["Sc", 0.5934, 0.7098, 0.9448], ["Sc", 0.3242, 0.414, 0.5926], ["O", 0.0385, 0.865, 0.3219], ["Sc", 0.6057, 0.3715, 0.8863], ["Sc", 0.5905, 0.7834, 0.2027], ["O", 0.3653, 0.446, 0.3933], ["O", 0.9513, 0.4855, 0.3589], ["Sc", 0.2023, 0.5374, 0.358], ["Sc", 0.1317, 0.0543, 0.3942], ["Sc", 0.714, 0.0153, 0.0325], ["O", 0.5229, 0.9948, 0.6683], ["O", 0.5202, 0.4937, 0.5773], ["O", 0.0872, 0.1368, 0.2036], ["Sc", 0.1661, 0.2497, 0.0707], ["O", 0.2896, 0.1452, 0.3952], ["O", 0.5941, 0.0743, 0.1674], ["O", 0.3345, 0.6758, 0.3322], ["B", 0.9212, 0.5622, 0.2628], ["O", 0.2645, 0.9203, 0.4944], ["O", 0.9298, 0.522, 0.1445], ["O", 0.5164, 0.7785, 0.7973], ["Sc", 0.1655, 0.8038, 0.9369], ["O", 0.2249, 0.8386, 0.7624], ["Sc", 0.9918, 0.475, 0.5593], ["O", 0.4698, 0.0637, 0.9044], ["O", 0.7891, 0.0712, 0.4224], ["B", 0.0969, 0.7976, 0.2349], ["O", 0.703, 0.4294, 0.7435], ["O", 0.8542, 0.8723, 0.066], ["O", 0.0035, 0.1833, 0.7213], ["Sc", 0.4387, 0.0043, 0.0822], ["Sc", 0.8605, 0.6864, 0.073], ["Sc", 0.1037, 0.544, 0.0669], ["B", 0.4206, 0.287, 0.09], ["O", 0.8731, 0.675, 0.2832], ["O", 0.9844, 0.4622, 0.7445], ["O", 0.2513, 0.638, 0.999], ["Sc", 0.1078, 0.0385, 0.7674], ["O", 0.4112, 0.7261, 0.5535], ["Sc", 0.9294, 0.7338, 0.4533], ["Sc", 0.8271, 0.5567, 0.7512], ["O", 0.2896, 0.0701, 0.7154], ["O", 0.7165, 0.1448, 0.6336], ["O", 0.4298, 0.2606, 0.5489], ["O", 0.0421, 0.9569, 0.9315], ["O", 0.9798, 0.8835, 0.7179], ["O", 0.5278, 0.2587, 0.7606], ["O", 0.1625, 0.4355, 0.5104], ["O", 0.151, 0.4071, 0.2143], ["Sc", 0.7545, 0.41, 0.3833], ["Sc", 0.3993, 0.9188, 0.8052], ["O", 0.8393, 0.3504, 0.5344], ["O", 0.1823, 0.1679, 0.9062], ["O", 0.5872, 0.874, 0.0392], ["O", 0.3311, 0.8775, 0.9853], ["Sc", 0.4809, 0.6299, 0.6992], ["O", 0.6996, 0.1971, 0.9399], ["Sc", 0.82, 0.2796, 0.0545], ["Sc", 0.4881, 0.5952, 0.4185], ["O", 0.4813, 0.3433, 0.1822], ["Sc", 0.9948, 0.9947, 0.1107], ["O", 0.3486, 0.1859, 0.1135], ["O", 0.0143, 0.6885, 0.9652], ["O", 0.0318, 0.2086, 0.4335], ["Sc", 0.3535, 0.202, 0.8324], ["Sc", 0.3174, 0.7383, 0.15], ["O", 0.8599, 0.6097, 0.5776], ["O", 0.4171, 0.8788, 0.2208], ["Sc", 0.8822, 0.8552, 0.8714], ["O", 0.6209, 0.2809, 0.4024], ["Sc", 0.8964, 0.1729, 0.5599], ["O", 0.4742, 0.653, 0.1193], ["O", 0.7017, 0.4225, 0.0335], ["O", 0.6901, 0.6596, 0.108], ["O", 0.8215, 0.3039, 0.2503], ["O", 0.2663, 0.3485, 0.7564], ["Sc", 0.3198, 0.4969, 0.8828], ["Sc", 0.6281, 0.0976, 0.7904], ["Sc", 0.2329, 0.7575, 0.5964], ["Sc", 0.3817, 0.0771, 0.5521], ["O", 0.9879, 0.2883, 0.9994], ["B", 0.9447, 0.9203, 0.6043], ["Sc", 0.6668, 0.9862, 0.5323], ["O", 0.628, 0.5237, 0.3186], ["O", 0.1224, 0.6716, 0.2289], ["O", 0.5805, 0.7651, 0.3824], ["Sc", 0.4238, 0.2738, 0.3598], ["Sc", 0.0738, 0.3184, 0.8273], ["O", 0.7779, 0.6908, 0.8781], ["Sc", 0.0112, 0.3005, 0.2866], ["O", 0.0191, 0.0065, 0.5518], ["O", 0.1424, 0.8606, 0.1351]]}, "structure_after_r2scan": {"lattice_angstrom": [[10.832, 0.052, -0.098], [0.052, 10.815, -0.027], [-0.098, -0.027, 11.122]], "sites_fractional": [["O", 0.8373, 0.8692, 0.5532], ["O", 0.0946, 0.67, 0.5037], ["O", 0.3061, 0.5842, 0.7095], ["O", 0.4296, 0.3398, 0.975], ["O", 0.5067, 0.5459, 0.8712], ["O", 0.7451, 0.9659, 0.8566], ["Sc", 0.6169, 0.3171, 0.6066], ["Sc", 0.5826, 0.5008, 0.1475], ["Sc", 0.416, 0.8555, 0.4024], ["O", 0.1803, 0.4134, 0.9649], ["Sc", 0.7121, 0.1492, 0.2862], ["O", 0.8377, 0.1029, 0.1332], ["O", 0.5129, 0.0168, 0.4347], ["Sc", 0.5916, 0.709, 0.9456], ["Sc", 0.3244, 0.4132, 0.5928], ["O", 0.0425, 0.8674, 0.3208], ["Sc", 0.609, 0.3724, 0.8851], ["Sc", 0.5908, 0.7819, 0.2042], ["O", 0.3669, 0.4459, 0.3964], ["O", 0.9548, 0.4871, 0.3586], ["Sc", 0.2028, 0.5348, 0.3559], ["Sc", 0.1325, 0.0441, 0.401], ["Sc", 0.7088, 0.0165, 0.0314], ["O", 0.5237, 0.9941, 0.6678], ["O", 0.5234, 0.494, 0.5784], ["O", 0.0838, 0.141, 0.1969], ["Sc", 0.1626, 0.2504, 0.0677], ["O", 0.2875, 0.1439, 0.3953], ["O", 0.5919, 0.0766, 0.1677], ["O", 0.3353, 0.6759, 0.3306], ["B", 0.9223, 0.5635, 0.2633], ["O", 0.2635, 0.9208, 0.4981], ["O", 0.9309, 0.5216, 0.147], ["O", 0.5167, 0.7797, 0.7976], ["Sc", 0.1657, 0.8035, 0.9357], ["O", 0.2222, 0.8423, 0.7633], ["Sc", 0.9939, 0.478, 0.5583], ["O", 0.4756, 0.0636, 0.9053], ["O", 0.7876, 0.0685, 0.4218], ["B", 0.0976, 0.7974, 0.2341], ["O", 0.707, 0.4297, 0.7444], ["O", 0.8524, 0.8716, 0.0663], ["O", 0.0068, 0.1839, 0.7163], ["Sc", 0.436, 0.0041, 0.0815], ["Sc", 0.859, 0.6841, 0.0722], ["Sc", 0.104, 0.542, 0.0666], ["B", 0.4214, 0.2881, 0.089], ["O", 0.8724, 0.6778, 0.283], ["O", 0.9891, 0.4682, 0.7401], ["O", 0.2506, 0.6383, 0.9995], ["Sc", 0.1098, 0.0373, 0.7703], ["O", 0.4122, 0.7261, 0.5516], ["Sc", 0.9266, 0.7352, 0.4526], ["Sc", 0.8286, 0.5601, 0.747], ["O", 0.2919, 0.0728, 0.7183], ["O", 0.7186, 0.1441, 0.6328], ["O", 0.4319, 0.2607, 0.5486], ["O", 0.0408, 0.9575, 0.9341], ["O", 0.9742, 0.8821, 0.7231], ["O", 0.5274, 0.2607, 0.7594], ["O", 0.1631, 0.4318, 0.5054], ["O", 0.1533, 0.4061, 0.2118], ["Sc", 0.7563, 0.4101, 0.3838], ["Sc", 0.3997, 0.9214, 0.8058], ["O", 0.8421, 0.3515, 0.5346], ["O", 0.181, 0.168, 0.9029], ["O", 0.5841, 0.8728, 0.0429], ["O", 0.3301, 0.8791, 0.9833], ["Sc", 0.4826, 0.6311, 0.6981], ["O", 0.7016, 0.1982, 0.9385], ["Sc", 0.821, 0.2808, 0.0565], ["Sc", 0.4901, 0.5946, 0.4208], ["O", 0.4776, 0.3412, 0.1859], ["Sc", 0.9941, 0.9938, 0.1098], ["O", 0.3471, 0.1861, 0.1027], ["O", 0.012, 0.6872, 0.9651], ["O", 0.0302, 0.1996, 0.4324], ["Sc", 0.3554, 0.2042, 0.8374], ["Sc", 0.316, 0.7374, 0.1519], ["O", 0.8577, 0.6111, 0.5735], ["O", 0.4155, 0.88, 0.2209], ["Sc", 0.8814, 0.8523, 0.8752], ["O", 0.623, 0.2808, 0.4027], ["Sc", 0.8977, 0.1708, 0.5585], ["O", 0.4725, 0.6511, 0.1196], ["O", 0.6998, 0.4224, 0.0358], ["O", 0.6887, 0.6579, 0.107], ["O", 0.8248, 0.3042, 0.2521], ["O", 0.267, 0.3519, 0.7567], ["Sc", 0.319, 0.5007, 0.88], ["Sc", 0.6308, 0.0974, 0.7879], ["Sc", 0.233, 0.7558, 0.6], ["Sc", 0.3817, 0.0777, 0.5561], ["O", 0.9855, 0.2947, 0.9913], ["B", 0.941, 0.9168, 0.61], ["Sc", 0.6658, 0.9857, 0.5308], ["O", 0.6286, 0.5256, 0.3179], ["O", 0.1211, 0.6702, 0.2283], ["O", 0.5819, 0.7689, 0.3829], ["Sc", 0.4253, 0.2702, 0.3625], ["Sc", 0.0733, 0.32, 0.8247], ["O", 0.7753, 0.6874, 0.8799], ["Sc", 0.0167, 0.2976, 0.2902], ["O", 0.0189, 0.9973, 0.5557], ["O", 0.1418, 0.8591, 0.1351]]}, "run_times": ["r²SCAN and HSE06 on the channel's crystal in our DFT code (8 atoms): 8 s on 16 vCPUs (Intel Xeon).", "melt and quench of the insulator on the channel with PET-MAD, 10 runs (280 atoms): 697 to 3,211 s each on 16 vCPUs (AMD EPYC, Intel Xeon).", "r²SCAN relaxation of the stack in our DFT code, 10 runs (376 atoms): 186 to 417 s each on 16 vCPUs (Intel Xeon).", "melt, quench and vibrations of the glass with PET-MAD, on its energy's gradient, 6 runs (105 atoms): 2,030 to 2,257 s each on 4 vCPUs (Intel Xeon).", "r²SCAN relaxation of the glass in our DFT code, 6 runs (105 atoms): 123 to 347 s each on 16 vCPUs (AMD EPYC).", "levels of the glass in our DFT code, once with HSE06 and twice with dielectric-dependent PBE0, 6 runs (105 atoms): 211 to 444 s each on 16 vCPUs (AMD EPYC, Intel Xeon)."]}